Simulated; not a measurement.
{"formula": "Ba2MgGa2P4", "space_group": "C2/m", "property": "point defect", "of": {"defect": "Mg on Ga's site"}, "method": {"name": "DD-RSH-CAM supercell at one k-point, with the atoms held where r²SCAN left them after a search in PBEsol, and corrected for its size", "program": "VASP 6.6.1, with our DFT code for the band gap and the permittivities, and pydefect 0.10.1 for the correction"}, "notes": ["Charges from +1 to −1 were calculated, in a supercell of 54 atoms whose images lie 10.6 Å apart. There, at one mean-value k-point, away from Γ, VASP relaxed nine defect structures with PBEsol, and then, with r²SCAN, the best at each charge that the defect held. A relaxation stops, often at its first step in the second functional, once it is predicted to gain under 4 meV more in the first or 8 meV in the second, and that gain is counted. One that runs out of steps may have up to 50 meV left. The size correction (after Kumagai and Oba) uses a static permittivity of 18 to 36 by axis.", "This Mg has no valence electron left to give once the defect's charge is −1, so at +1 the further holes are on the host's atoms. Only the nearest neighbours are listed, so longer bonds may be left out."], "structure": {"cell": {"a": 15.57, "b": 3.944, "c": 7.37, "beta": 108.85}, "sites": [["Ba", "4i", 0.1223, 0, 0.5443], ["Mg", "2a", 0, 0, 0], ["Ga", "4i", 0.3335, 0, 0.0152], ["P", "4i", 0.214, 0, 0.1839], ["P", "4i", 0.4794, 0, 0.2307]], "relaxed_in": "r²SCAN", "starting_structure": "a calculated one from the Alexandria database"}, "values": {"host_band_gap_eV": 0.97, "stable_charges": [1, -1], "transition_levels": [{"charges": "+1/-1", "above_valence_band_eV": 0.62, "below_conduction_band_eV": 0.35}]}, "ground_state": {"method": "r²SCAN", "program": "our DFT code", "energy_above_hull_meV_per_atom": 72, "magnetic_order": "none"}, "notes_on_the_results": {"notes": ["VASP then ran DD-RSH-CAM on two of the defect's structures and on the perfect cell, with the atoms held. Those are the states that were stable in r²SCAN or might become so, and the hybrid hasn't tested any other charge. The valence-band top is the perfect cell's highest level, moved by r²SCAN's step from its k-point to the true top, and the gap of 1.0 eV is DD-RSH-CAM's by our DFT code. DD-RSH-CAM's share of exact exchange falls from 100% at short range to 10% at long range, which is the inverse of the crystal's electronic permittivity, and is half way between at 0.4 Å.", "As the Fermi level rises through the gap, the defect's charge goes from +1 to −1. (+1/−1) lies 0.62 eV above the valence-band top and 0.35 eV below the conduction-band bottom. It takes more than one electron at once (negative U), and there the charge 0 lies 0.34 eV higher by a hydrogen-like estimate.", "Counting from the valence-band top, the study from r²SCAN's energies, in HSE06's gap of 0.9 eV, has (+1/−1) at 0.58 eV. That puts (+1/−1) 0.33 eV below HSE06's conduction-band bottom.", "At a charge of −1, it has 4 P at 2.43 to 2.72 Å, where Ga had 4 P at 2.31 to 2.55 Å. At a charge of +1, it has 4 P at 2.46 to 2.72 Å, where Ga had 4 P at 2.31 to 2.55 Å, and two P have formed a bond of 2.33 Å.", "The remaining notes are on the crystal's structure and ground state.", "At its size, the gap in r²SCAN is typically 20 to 40% too narrow, by our tests, and can be under half the real one."], "on_the_method": {"known_error": "This sort of defect wasn't checked systematically, but donors' levels deeper than 0.1 eV were 0.4 eV from measured ones on average, and anion vacancies' 0.2 eV."}}, "run_times": {"this_property": ["Our DFT code, r²SCAN DFPT permittivity and Born charges with their ground state (9 atoms, 135 k-points, 450-point k-mesh for the density and further k-points of its own for the field's response): 1.7 min on 16 vCPUs (AMD EPYC).", "Our DFT code, RPA@r²SCAN dielectric matrix at one q-point with its ground state (9 atoms, 4 k-points, 893 empty bands, 150 eV screening cutoff): 21 s on 16 vCPUs (Intel Xeon).", "Our DFT code, DD-RSH-CAM single point (9 atoms, 80 k-points): 96 s on 16 vCPUs (Intel Xeon).", "Our DFT code, DD-RSH-CAM's screened stand-in single point with band energies (9 atoms, 80 k-points, bands at 5 k-points): 2.9 min on 16 vCPUs (AMD EPYC).", "Our DFT code, r²SCAN single point (9 atoms, 48 k-points): 11 s on 4 vCPUs (AMD EPYC).", "Our DFT code, HSE06 single point with band energies (9 atoms, 80 k-points, bands at 5 k-points): 2.4 min on 16 vCPUs (AMD EPYC).", "Our DFT code, r²SCAN single point with band energies (9 atoms, 96 k-points, bands at 4 k-points): 13 s on 4 vCPUs (AMD EPYC).", "Our DFT code, r²SCAN DFPT Γ-point phonons, permittivity and Born charges with their ground state (9 atoms, 135 k-points, 450-point k-mesh for the density and further k-points of its own for the field's response): 72 s on 16 vCPUs (AMD EPYC).", "pydefect, finite-size charge corrections, 10 runs: 2 to 3 s each on 4 vCPUs (AMD EPYC), summing to 22 s.", "Its runs, timed or not, include those on the perfect crystal, and the semilocal search for the defect's structures."]}}